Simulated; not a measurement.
{"formula": "Ni3Cu", "space_group": "C2/m", "property": "magnetic moments under pressure", "method": {"name": "r²SCAN, from cells of slightly less and more volume with the shape and atoms relaxed, at 0 K", "program": "dft", "known_error": "In our tests of r²SCAN on three strongly magnetic metals, the net moment's fall with pressure was within 12% of the measured one in two of them, but three times too small in YFe₂, and in 29 crystals whose d ln m/d ln V was 1 or more, another meta-GGA found no magnetic order in half, and typically differed by a factor of two in the rest."}, "notes": ["The remaining notes are on the crystal's structure and ground state.", "r²SCAN can give a metal moments that are too large, or that the real one lacks, and can choose the wrong order."], "caution": "The crystal's structure or ground state is in some doubt; see the notes after the results.", "values": {"log_moment_slope_with_log_volume": 0.97, "hydrostatic_bulk_modulus_GPa": 203}, "structure": {"cell": {"a": 8.217, "b": 2.471, "c": 4.291, "beta": 100.14}, "sites": [["Ni", "2a", 0, 0, 0], ["Ni", "4i", 0.2522, 0, 0.7542], ["Cu", "2d", 0, 0.5, 0.5]], "relaxed_in": "r²SCAN", "starting_structure": "a calculated one from the Alexandria database"}, "ground_state": {"method": "r²SCAN", "program": "dft", "energy_above_hull_meV_per_atom": 38, "magnetic_order": "ferromagnetic"}, "notes_on_the_results": {"notes": ["With 2% less and more volume (steps of 0.02 in ln V), and the shape and atoms relaxed, in the same magnetic order, the pressure changes by +4.26 and −3.86 GPa, which is a bulk modulus of 203 GPa. Each 1% of volume changes a by 0.34%, b by 0.32% and c by 0.34%, and the angles too.", "The integral of the spin density's size, which is 0.61 μB per atom, changes by −1.98% when squeezed and by +1.92% when stretched, so d ln m/d ln V is 0.97. The net moment changes by −0.033 and +0.031 μB per formula unit.", "The remaining notes are on the crystal's structure and ground state.", "Another structure of this formula, one from Alexandria in space group R-3m, lies 12 meV per atom below the crystal."]}, "run_times": {"this_property": ["r²SCAN relaxation in a fixed cell, 9 runs (4 atoms, 5,120 k-points, spin-polarised): from 33 s (1 step) to 64 s (3 steps) on 16 vCPUs (AMD EPYC), summing to 7.2 min."]}}